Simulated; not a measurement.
{"formula": "Li3Mn2Cl8", "space_group": "C2/m", "property": "band gap", "method": {"name": "HSE06, without phonons or spin–orbit coupling", "program": "dft", "known_error": "In our tests HSE06 and r²SCAN disagreed on which magnets are half-metals, as on Co₂MnSi and Co₂FeSi, and we have no test of one spin's gap against measurement."}, "notes": ["HSE06 exaggerates a metal's splitting of the spins, and can make a half-metal of one that really has no such gap, or no moments.", "The calculation keeps the crystal's symmetry, so it could miss a gap that needs orbitals or charges to order, or atoms to pair.", "The remaining notes are on the crystal's structure and ground state.", "r²SCAN+U can choose the wrong magnetic order, or give one to a crystal that really has none."], "caution": "The crystal's structure or ground state is in some doubt; see the notes after the results.", "values": {"band_gap_eV": 0.0, "gap_of_one_spin_eV": 5.15, "sizes_of_the_largest_moments_within_atomic_spheres_μB": {"Mn": 4.15}}, "structure": {"cell": {"a": 12.306, "b": 7.345, "c": 6.242, "beta": 106.62}, "sites": [["Li", "2a", 0, 0, 0], ["Li", "4h", 0, 0.2567, 0.5], ["Mn", "4i", 0.2521, 0, 0.5078], ["Cl", "4i", 0.1228, 0, 0.7295], ["Cl", "4i", 0.3748, 0, 0.2824], ["Cl", "8j", 0.1312, 0.2424, 0.2606]], "relaxed_in": "r²SCAN+U (U = 1.7 eV on Mn)", "starting_structure": "a calculated one from the Alexandria database"}, "ground_state": {"method": "r²SCAN+U", "program": "dft", "energy_above_hull_meV_per_atom": 43, "band_gap_eV": 0.0, "magnetic_order": "ferromagnetic"}, "notes_on_the_results": {"notes": ["It is a half-metal in HSE06: the minority spin has a gap of 5.15 eV, with the Fermi level about 1.5 eV above the gap's lower edge.", "In r²SCAN+U it is a half-metal too.", "The remaining notes are on the crystal's structure and ground state.", "The crystal comes out as a metal with its U, which suits insulators: a U favours moments, and an order of charges or orbitals that would open a gap can be missed."]}, "run_times": {"this_property": ["HSE06 single point with band energies, 2 runs (13 atoms, 60 k-points, bands at 12 k-points, spin-polarised): 42 to 47 s each on 16 vCPUs (AMD EPYC).", "PBEsol+U single point, 2 runs (13 atoms, 8 k-points, spin-polarised): 4 to 5 s each on 4 vCPUs (AMD EPYC).", "PBEsol+U search for the lowest filling of the orbitals (13 atoms, 8 k-points, spin-polarised, light settings): 5 s on 4 vCPUs (AMD EPYC).", "Together these used 25 vCPU-minutes."]}}